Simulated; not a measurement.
{"series": "A molecule parts over two of the surface's atoms (the proton's relay: none; the surface: GaN(0001), with NH₂ on three in four of the top Ga atoms and NH₃ on the rest; the atoms to which its halves are drawn: Ga and NH₂)", "what_changes": "the etchant", "about": "These values are gathered from the members' own records, and the series may have further members that aren't given here. A pair of members is compared in the methods that have both. The methods disagree on it if two put it in opposite orders, each by more than any stated margin, and it's otherwise too close to tell if one is within that margin. Signs are counted likewise. A percentage is null where the mean size is within the margin. Agreement between methods doesn't show that they're right.", "quantities": [{"quantity": "the barrier from the lowest earlier minimum on the surface to the saddle, in eV", "methods_and_checks": ["Plane-wave PAW DFT on slabs in the DFT code, with no zero-point terms. A learned potential proposed the structures, r²SCAN+rVV10 converged them, and any other method is a single point on those. This sort of step hasn't been checked against measurements. Where 17 saddles from the same search were set against experiments, mostly for small molecules on silicon and metals, r²SCAN+rVV10's energy from the gas was off by 0.38 eV on average (70% of their mean size), and too low in 16. RPBE has no dispersion term, so can put a state that dispersion binds, as it does a large adsorbed molecule, far too high. The methods' agreement is therefore also counted without it."], "members": [{"member": "HBr", "note": "Its own record lists a doubt. Its path starts with one bond already parted, for which no saddle was located. Its saddle is very loose, or another motion's. In its adsorbed complex a proton is shared or has passed to a base. Its path frees another of the surface's groups than the named one.", "r²SCAN+rVV10": 1.42, "HSE06-D3(BJ)": 1.47, "rev-vdW-DF2": 1.34, "RPBE": 1.35, "ωB97M-V": 1.41}, {"member": "HCl", "note": "Its own record lists a doubt. Its path starts with one bond already parted, for which no saddle was located. Its saddle is very loose, or another motion's. In its adsorbed complex a proton is shared or has passed to a base. Its path frees another of the surface's groups than the named one.", "r²SCAN+rVV10": 1.46, "HSE06-D3(BJ)": 1.52, "rev-vdW-DF2": 1.37, "ωB97M-V": 1.45}, {"member": "HF", "note": "Only a later part of the step has a saddle."}, {"member": "HI", "note": "Its own record lists a doubt. Its path starts with one bond already parted, for which no saddle was located. Its saddle is very loose, or another motion's. In its adsorbed complex a proton is shared or has passed to a base. Its path frees another of the surface's groups than the named one.", "r²SCAN+rVV10": 1.32, "HSE06-D3(BJ)": 1.36, "rev-vdW-DF2": 1.23, "RPBE": 1.23, "ωB97M-V": 1.33}]}, {"quantity": "the saddle's energy from the gas, in eV", "methods_and_checks": ["Plane-wave PAW DFT on slabs in the DFT code, with no zero-point terms. A learned potential proposed the structures, r²SCAN+rVV10 converged them, and any other method is a single point on those. This sort of step hasn't been checked against measurements. Where 17 saddles from the same search were set against experiments, mostly for small molecules on silicon and metals, r²SCAN+rVV10's energy from the gas was off by 0.38 eV on average (70% of their mean size), and too low in 16. RPBE has no dispersion term, so can put a state that dispersion binds, as it does a large adsorbed molecule, far too high. The methods' agreement is therefore also counted without it."], "members": [{"member": "HBr", "note": "Its own record lists a doubt. Its path starts with one bond already parted, for which no saddle was located. Its saddle is very loose, or another motion's. In its adsorbed complex a proton is shared or has passed to a base. Its path frees another of the surface's groups than the named one.", "r²SCAN+rVV10": 0.09, "HSE06-D3(BJ)": 0.04, "rev-vdW-DF2": 0.13, "RPBE": 0.54, "ωB97M-V": 0.22}, {"member": "HCl", "note": "Its own record lists a doubt. Its path starts with one bond already parted, for which no saddle was located. Its saddle is very loose, or another motion's. In its adsorbed complex a proton is shared or has passed to a base. Its path frees another of the surface's groups than the named one.", "r²SCAN+rVV10": 0.29, "HSE06-D3(BJ)": 0.28, "rev-vdW-DF2": 0.3, "RPBE": 0.71, "ωB97M-V": 0.42}, {"member": "HF", "note": "Only a later part of the step has a saddle."}, {"member": "HI", "note": "Its own record lists a doubt. Its path starts with one bond already parted, for which no saddle was located. Its saddle is very loose, or another motion's. In its adsorbed complex a proton is shared or has passed to a base. Its path frees another of the surface's groups than the named one.", "r²SCAN+rVV10": -0.07, "HSE06-D3(BJ)": -0.19, "rev-vdW-DF2": -0.01, "RPBE": 0.4, "ωB97M-V": 0.06}], "agreement": {"margin": 0.03, "all methods but RPBE": {"on_each_member's_sign": {"agree": 2, "disagree": 1}, "on_each_pair's_order": {"agree": 3, "disagree": 0}}, "all methods": {"on_each_member's_sign": {"agree": 2, "disagree": 1}, "on_each_pair's_order": {"agree": 3, "disagree": 0}}, "HSE06-D3(BJ) against r²SCAN+rVV10": {"on_each_member's_sign": {"agree": 3, "disagree": 0}, "on_each_pair's_order": {"agree": 3, "disagree": 0}, "mean_difference": -0.06, "mean_absolute_difference_as_percent_of_the_mean_size": 40.0, "mean_absolute_difference_in_changes_between_members_as_percent_of_their_mean_size": 30.6}, "rev-vdW-DF2 against r²SCAN+rVV10": {"on_each_member's_sign": {"agree": 2, "disagree": 0, "too_close_to_tell": 1}, "on_each_pair's_order": {"agree": 3, "disagree": 0}, "mean_difference": 0.0367, "mean_absolute_difference_as_percent_of_the_mean_size": 24.4, "mean_absolute_difference_in_changes_between_members_as_percent_of_their_mean_size": 13.9}, "ωB97M-V against r²SCAN+rVV10": {"on_each_member's_sign": {"agree": 2, "disagree": 1}, "on_each_pair's_order": {"agree": 3, "disagree": 0}, "mean_difference": 0.13, "mean_absolute_difference_as_percent_of_the_mean_size": 86.7, "mean_absolute_difference_in_changes_between_members_as_percent_of_their_mean_size": 0.0}, "RPBE against r²SCAN+rVV10": {"on_each_member's_sign": {"agree": 2, "disagree": 1}, "on_each_pair's_order": {"agree": 3, "disagree": 0}, "mean_difference": 0.447, "mean_absolute_difference_as_percent_of_the_mean_size": 297.8, "mean_absolute_difference_in_changes_between_members_as_percent_of_their_mean_size": 13.9}}}, {"quantity": "the adsorption energy, in eV", "methods_and_checks": ["Plane-wave PAW DFT on slabs in the DFT code, with no zero-point terms. A learned potential proposed the structures, r²SCAN+rVV10 converged them, and any other method is a single point on those. This sort of step hasn't been checked against measurements. Where 17 saddles from the same search were set against experiments, mostly for small molecules on silicon and metals, r²SCAN+rVV10's energy from the gas was off by 0.38 eV on average (70% of their mean size), and too low in 16. RPBE has no dispersion term, so can put a state that dispersion binds, as it does a large adsorbed molecule, far too high. The methods' agreement is therefore also counted without it."], "members": [{"member": "HBr", "note": "Its own record lists a doubt. Its path starts with one bond already parted, for which no saddle was located. In its adsorbed complex a proton is shared or has passed to a base. Its path frees another of the surface's groups than the named one.", "r²SCAN+rVV10": -1.34, "HSE06-D3(BJ)": -1.44, "rev-vdW-DF2": -1.21, "RPBE": -0.81, "ωB97M-V": -1.2}, {"member": "HCl", "note": "Its own record lists a doubt. Its path starts with one bond already parted, for which no saddle was located. In its adsorbed complex a proton is shared or has passed to a base. Its path frees another of the surface's groups than the named one.", "r²SCAN+rVV10": -1.18, "HSE06-D3(BJ)": -1.24, "rev-vdW-DF2": -1.07, "RPBE": -0.68, "ωB97M-V": -1.03}, {"member": "HF", "note": "Its own record lists a doubt. Its path starts with one bond already parted, for which no saddle was located.", "r²SCAN+rVV10": -0.53, "HSE06-D3(BJ)": -0.45, "rev-vdW-DF2": -0.45, "RPBE": -0.16, "ωB97M-V": -0.36}, {"member": "HI", "note": "Its own record lists a doubt. Its path starts with one bond already parted, for which no saddle was located. In its adsorbed complex a proton is shared or has passed to a base. Its path frees another of the surface's groups than the named one.", "HSE06-D3(BJ)": -1.55, "rev-vdW-DF2": -1.23, "RPBE": -0.82, "ωB97M-V": -1.27}]}, {"quantity": "the reaction energy, in eV", "methods_and_checks": ["Plane-wave PAW DFT on slabs in the DFT code, with no zero-point terms. A learned potential proposed the structures, r²SCAN+rVV10 converged them, and any other method is a single point on those. This sort of step hasn't been checked against measurements. Where 17 saddles from the same search were set against experiments, mostly for small molecules on silicon and metals, r²SCAN+rVV10's energy from the gas was off by 0.38 eV on average (70% of their mean size), and too low in 16. RPBE has no dispersion term, so can put a state that dispersion binds, as it does a large adsorbed molecule, far too high. The methods' agreement is therefore also counted without it."], "members": [{"member": "HBr", "note": "Its own record lists a doubt. In its adsorbed complex a proton is shared or has passed to a base. Its path frees another of the surface's groups than the named one. It's to the lowest product found.", "r²SCAN+rVV10": -1.29, "HSE06-D3(BJ)": -1.42, "rev-vdW-DF2": -1.23, "RPBE": -1.13, "ωB97M-V": -1.29}, {"member": "HCl", "note": "Its own record lists a doubt. In its adsorbed complex a proton is shared or has passed to a base. Its path frees another of the surface's groups than the named one. It's to the lowest product found.", "r²SCAN+rVV10": -1.33, "rev-vdW-DF2": -1.29, "RPBE": -1.27, "ωB97M-V": -1.34}, {"member": "HF", "note": "Its own record lists a doubt.", "r²SCAN+rVV10": -1.29, "HSE06-D3(BJ)": -1.15, "rev-vdW-DF2": -1.25, "RPBE": -1.54, "ωB97M-V": -1.24}, {"member": "HI", "note": "Its own record lists a doubt. In its adsorbed complex a proton is shared or has passed to a base. Its path frees another of the surface's groups than the named one. It's to the lowest product found.", "r²SCAN+rVV10": -0.98, "HSE06-D3(BJ)": -1.23, "rev-vdW-DF2": -0.93, "RPBE": -0.74, "ωB97M-V": -0.97}]}]}